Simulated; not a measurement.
{"formula": "ScHfCuGa", "space_group": "F-43m", "property": "optical response and colour of a metal", "method": {"name": "r²SCAN", "program": "dft", "known_error": "In our tests on 21 metals, its reflectance near 633 nm missed the measured one by 4 percentage points in the median, but by 19 to 28 in copper, TiN and AuAl₂, and in an earlier test by 38 in VN."}, "notes": ["The spectrum is that of independent particles, without local fields or spin–orbit coupling. The free electrons' damping isn't calculated, but taken as 0.1 eV. The transitions between bands are smeared by 0.1 eV, and their lifetimes, which would smooth peaks and dips, are left out.", "A reflectance is a flat surface's at normal incidence, and the colour is that of its mirror reflection in daylight. They and ε are means over polarisations. The film is free-standing and has that mean ε, and the sunlight is AM1.5G. The sphere is far smaller than the wavelength, and a value for a range is a mean over photon energy.", "r²SCAN puts the filled d bands of Cu too high, so any transitions from them begin too low, in a true metal by some tenths of an eV. These are the figures of the magnetic order that is given, and can change much with that order. The plasma energy and colour can be far off if the moments are false.", "The lowest plasmon is taken as the first energy at which ε₁ rises through zero with an ε₂ under 2, or under 5 if that zero is sharp. The strongest peak of energy loss can lie far higher. Over 8 eV ε₁ often grazes zero, so the plasmon can be many eV wide, and another zero could have counted. Its energy hasn't been tested against measurement."], "caution": "The crystal's structure or ground state is in some doubt; see the notes after the results.", "structure": {"cell": {"a": 6.552}, "sites": [["Sc", "4a", 0, 0, 0], ["Hf", "4b", 0.5, 0.5, 0.5], ["Cu", "4c", 0.25, 0.25, 0.25], ["Ga", "4d", 0.75, 0.75, 0.75]], "relaxed_in": "r²SCAN", "starting_structure": "a calculated one from the Alexandria database"}, "values": {"unscreened_plasma_energy_of_free_electrons_eV": 3.13, "lowest_plasmon_eV": 14.64, "interband_onset_eV": null, "reflectance_percent": {"450 nm": 47, "550 nm": 48, "633 nm": 53, "650 nm": 54}, "permittivity_at_633_nm": {"ε1": 0.19, "ε2": 19}, "interband_ε2": {"0.5 eV": 27, "0.75 eV": 44, "1 eV": 33, "1.25 eV": 29, "1.5 eV": 22, "2 eV": 19, "3 eV": 11, "5 eV": 11}, "colour_CIELAB": {"L*": 75, "a*": 3, "b*": 3, "C*": 4}, "sunlight_absorbed_by_an_opaque_piece_percent": 47, "daylight_through_a_10_nm_film_percent": 28, "absorption_of_a_small_sphere_in_water_um2_per_um3": {"400 to 700 nm": 16, "700 to 1350 nm": 5.3}, "mean_interband_ε2_from_800_to_2500_nm": 32}, "ground_state": {"method": "r²SCAN", "program": "dft", "energy_above_hull_meV_per_atom": 90, "magnetic_order": "ferromagnetic", "kind_of_order_is_decided_in_this_method": false}, "notes_on_the_results": {"notes": ["The mean ε₁ first rises through zero at 0.42 eV, but with an ε₂ of 34 that is too damped to count as a plasmon. The lowest zero that is sharp, or has little loss, is the plasmon at 14.64 eV.", "Up to 8 eV, the mean ε₂ of the transitions between bands has a local peak of 44 at 0.8 eV. It is already over 1 at 0.3 eV, the lowest energy that is looked at, so no onset is given. A clear window, in which it stays under 1 just above the plasmon, is looked for only where the plasmon lies under 5 eV.", "The absorption of a small sphere of it in water has no strong, clear peak between 0.5 and 5 eV, but rises to 50 μm² per μm³ by 5 eV. The sphere's plasmon needs ε₁ near −3.5 and a small ε₂.", "The remaining notes are on the crystal's structure and ground state.", "The magnetic order is undecided, since the lowest states are too close to rank with confidence. DFT often gives a metal weak moments that the real one lacks, so this one's may not be real."]}, "run_times": {"this_property": ["r²SCAN single point with independent-particle optics (4 atoms, 14×14×14 k-mesh, 68 bands, k·p interpolation between the k-points, spin-polarised): 2.4 min on 4 vCPUs (Intel Xeon)."]}}